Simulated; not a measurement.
{"formula": "C2H3N5O2", "space_group": "P2_12_12_1", "property": "electric field gradients and quadrupole couplings", "method": {"name": "r²SCAN+rVV10", "program": "dft", "known_error": "In our tests on 74 crystals, 83 quadrupole couplings of various elements lay typically 10% from the measured ones, and within 25% four times in five, though small ones can be far off."}, "notes": ["The gradients are for atoms at rest. Vzz is the tensor's principal value of largest size. A coupling is the size of eQVzz/h, for the isotope's tabulated quadrupole moment Q (Stone, IAEA, INDC(NDS)-0833, 2021). A site's number counts its element's sites in the structure's order.", "Our tests had no ²H, and no ¹⁴N in a molecule. Where water or a CH₃, NH₃ or NH₄ group turns, a measured coupling is an average, and can be far smaller.", "The remaining notes are on the crystal's structure and ground state.", "In a crystal of molecules, the gap in r²SCAN+rVV10 was typically 35 to 45% narrower than by G₀W₀ in our tests."], "caution": "Some of these results are doubtful; see the notes after them.", "structure": {"cell": {"a": 3.406, "b": 9.293, "c": 13.967}, "sites": [["C", "4a", 0.0615, 0.1982, 0.3955], ["C", "4a", 0.2031, 0.0064, 0.844], ["H", "4a", 0.0215, 0.8102, 0.1044], ["H", "4a", 0.0733, 0.0905, 0.8007], ["H", "4a", 0.1972, 0.8963, 0.4807], ["O", "4a", 0.0533, 0.0245, 0.156], ["O", "4a", 0.1716, 0.793, 0.5827], ["N", "4a", 0.032, 0.1086, 0.4673], ["N", "4a", 0.1606, 0.7931, 0.7375], ["N", "4a", 0.1797, 0.9832, 0.4336], ["N", "4a", 0.2312, 0.1407, 0.1577], ["N", "4a", 0.2225, 0.1309, 0.3179]], "relaxed_in": "r²SCAN+rVV10", "starting_structure": "a measured one from the Crystallography Open Database"}, "values": {"sites": {"C1": {"Vzz_1e21_V_per_m2": -3.06, "asymmetry": 0.09}, "C2": {"Vzz_1e21_V_per_m2": -2.72, "asymmetry": 0.21}, "H1": {"Vzz_1e21_V_per_m2": 2.7, "asymmetry": 0.09, "isotope": "2H", "quadrupole_coupling_size_MHz": 0.187, "highest_NQR_line_MHz": 0.144}, "H2": {"Vzz_1e21_V_per_m2": 2.56, "asymmetry": 0.08, "isotope": "2H", "quadrupole_coupling_size_MHz": 0.177, "highest_NQR_line_MHz": 0.136}, "H3": {"Vzz_1e21_V_per_m2": 2.37, "asymmetry": 0.16, "isotope": "2H", "quadrupole_coupling_size_MHz": 0.164, "highest_NQR_line_MHz": 0.129}, "O1": {"Vzz_1e21_V_per_m2": 21.2, "asymmetry": 0.84, "isotope": "17O", "quadrupole_coupling_size_MHz": 13.2, "highest_NQR_line_MHz": 3.57}, "O2": {"Vzz_1e21_V_per_m2": 22.4, "asymmetry": 0.59, "isotope": "17O", "quadrupole_coupling_size_MHz": 13.9, "highest_NQR_line_MHz": 3.93}, "N1": {"Vzz_1e21_V_per_m2": -9.34, "asymmetry": 0.65, "Vzz_axis": "at 35° to its shortest bond (to C)", "isotope": "14N", "quadrupole_coupling_size_MHz": 4.62, "highest_NQR_line_MHz": 4.22}, "N2": {"Vzz_1e21_V_per_m2": 12.2, "asymmetry": 0.59, "Vzz_axis": "at 41° to its shortest bond (to N)", "isotope": "14N", "quadrupole_coupling_size_MHz": 6.04, "highest_NQR_line_MHz": 5.43}, "N3": {"Vzz_1e21_V_per_m2": 5.32, "asymmetry": 0.45, "Vzz_axis": "at 79° to the line to its nearest atom, an H", "isotope": "14N", "quadrupole_coupling_size_MHz": 2.63, "highest_NQR_line_MHz": 2.27}, "N4": {"Vzz_1e21_V_per_m2": 1.06, "asymmetry": 0.91, "Vzz_axis": "at 17° to its shortest bond (to O)", "isotope": "14N", "quadrupole_coupling_size_MHz": 0.525, "highest_NQR_line_MHz": 0.513}, "N5": {"Vzz_1e21_V_per_m2": -5.61, "asymmetry": 0.65, "Vzz_axis": "at 88° to its shortest bond (to C)", "isotope": "14N", "quadrupole_coupling_size_MHz": 2.77, "highest_NQR_line_MHz": 2.53}}}, "ground_state": {"method": "r²SCAN+rVV10", "program": "dft", "energy_above_hull_meV_per_atom": 576, "magnetic_order": "none"}, "notes_on_the_results": {"notes": ["By Löwdin's projections, N1's p orbital along the axis of Vzz holds 1.54 electrons, and the two across it 1.10 each on average; N2's p orbital along the axis of Vzz holds 0.87 electrons, and the two across it 1.43 each on average; N5's p orbital along the axis of Vzz holds 1.44 electrons, and the two across it 1.15 each on average. These counts move charge from anions to cations, so they compare only between sites with like neighbours, and to about 0.03 electron. In our tests such counts followed large changes of a gradient, but not always those of about 10%.", "Where the asymmetry is near 1, Vzz's sign and axis say little.", "The remaining notes are on the crystal's structure and ground state.", "Its volume ends 6% smaller than in the measured structure from which it began. The calculation leaves out thermal and zero-point expansion.", "Another structure of this formula, a measured one (COD 4037665) in space group Iba2, made of separate C₂H₃O₂N₅ molecules whose atoms are bonded differently, lies 22 meV per atom below the crystal."]}, "run_times": {"this_property": ["r²SCAN+rVV10 single point with electric field gradients (48 atoms, 84 k-points): 15 s on 16 vCPUs (AMD EPYC).", "r²SCAN+rVV10 single point (48 atoms, 84 k-points): 18 s on 16 vCPUs (AMD EPYC).", "Together these used 8.8 vCPU-minutes."]}}